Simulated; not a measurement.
{"formula": "As2S3", "space_group": "P-1", "property": "point defect", "of": {"defect": "F on S's site", "site": ["S", "2i", 0.311, 0.7761, 0.6228]}, "method": {"name": "r²SCAN+rVV10 supercell at one k-point, searched from several starting structures in PBEsol, corrected for its size, and set against HSE06's band edges", "program": "VASP 6.6.1, with our DFT code for the band edges and the permittivity, and pydefect 0.10.1 for the correction", "known_error": "Twenty donors' levels were 0.15 eV from measured ones on average, but the seven deeper than 0.1 eV were 0.4 off and the worst 1.4; formation energies were 0.5 eV off for Schottky and Frenkel pairs, nearly all in halides, and a like calculation of neutral oxygen vacancies was 0.8 eV off."}, "notes": ["The remaining notes are on the crystal's structure and ground state.", "A real form can lie above another if it is made at high pressure or temperature. DFT can also misrank two forms, as r²SCAN puts rutile above anatase, and hcp Co above bcc.", "The gap in r²SCAN+rVV10 is typically 20 to 30% too narrow, by our tests."], "caution": "Some of these results are doubtful; see the notes after them.", "values": {"host_band_gap_eV": 2.64, "stable_charges": [1, 0, -1], "transition_levels": [{"charges": "+1/0", "above_valence_band_eV": 0.93, "below_conduction_band_eV": 1.7}, {"charges": "0/-1", "above_valence_band_eV": 1.22, "below_conduction_band_eV": 1.41}], "formation_energy_with_fermi_level_at_valence_band_top_eV": {"+1": 0.28, "0": 1.21, "-1": 2.43}, "formation_energy_with_fermi_level_in_mid_gap_eV": 1.12, "growth_for_these_energies": {"favours_the_defect": "most", "chemical_potentials_from_elements_at_0_K_eV": {"F": -3.01, "S": -0.18}, "in_equilibrium_with": ["solid AsF₃ from the Materials Project", "solid As₄S₄ from the Materials Project"]}, "unpaired_electrons": {"+1": 0, "0": 1, "-1": 0}, "capture_of_a_carrier": {"charge_before": 0, "captures": "electron", "zero_phonon_line_eV": 1.41, "relaxation_energy_eV": 1.08, "mean_phonon_energy_meV": null, "huang_rhys_factor": null, "classical_barrier_to_nonradiative_capture_eV": null, "emission_peak_if_radiative_eV": null, "emission_width_at_300_K_eV": null}}, "structure": {"cell": {"a": 5.759, "b": 8.807, "c": 10.266, "alpha": 77.9, "beta": 76.19, "gamma": 89.85}, "sites": [["As", "2i", 0.0648, 0.1369, 0.3318], ["As", "2i", 0.1881, 0.8271, 0.1626], ["As", "2i", 0.3766, 0.6764, 0.8339], ["As", "2i", 0.3911, 0.3616, 0.6723], ["S", "2i", 0.0543, 0.2759, 0.6262], ["S", "2i", 0.0985, 0.0804, 0.1213], ["S", "2i", 0.2475, 0.4236, 0.881], ["S", "2i", 0.2427, 0.3802, 0.2523], ["S", "2i", 0.311, 0.7761, 0.6228], ["S", "2i", 0.4986, 0.1182, 0.7556]], "relaxed_in": "r²SCAN+rVV10", "starting_structure": "a measured one from the Crystallography Open Database"}, "ground_state": {"method": "r²SCAN+rVV10", "program": "our DFT code", "energy_above_hull_meV_per_atom": 6, "magnetic_order": "none"}, "notes_on_the_results": {"notes": ["Charges from +1 to −1 were calculated, in a supercell of 60 atoms whose images lie 10.5 Å apart. There, at one mean-value k-point, away from Γ, VASP relaxed eleven defect structures with PBEsol, and then, with r²SCAN+rVV10, the best at each charge that the defect held. A relaxation stops, often at its first step in the second functional, once it is predicted to gain under 4 meV more in the first or 8 meV in the second, and that gain is counted. One that runs out of steps may have up to 50 meV left. The size correction (after Kumagai and Oba) uses a static permittivity of 5.6 to 9.5 by axis. Of three sites it is on the one that is lowest at a charge of +1, by 0.12 and 0.18 eV in PBEsol. Its other charges were started only there, and on another site its levels may differ. Of the six sites that S has, only three were calculated.", "Aligned by the mean electrostatic potential, HSE06's valence-band top lies 0.31 eV below r²SCAN+rVV10's, and its conduction-band bottom 0.30 eV above r²SCAN+rVV10's, whose gap is 2.03 eV with the supercell's settings. Unless it is said below, a deep level stays put while those edges move, so its depth changes by that edge's shift.", "At a charge of +1, it has 1 As at 1.79 Å, where S had 2 As at 2.28 Å (of which 1 As is now 2.88 Å away), and lies 0.7 Å off the site, and one As atom has moved 0.9 Å away from the defect's site. At a charge of 0, with one unpaired electron and 67% of the atoms' spin on one As, it has 1 As at 1.79 Å, where S had 2 As at 2.28 Å (of which 1 As is now 3.13 Å away), and lies 1.0 Å off the site. At a charge of −1, it has 1 As at 2.01 Å, where S had 2 As at 2.28 Å (of which 1 As is now 3.08 Å away), and lies 1.4 Å off the site, and one As atom has moved 1.2 Å towards the defect's site.", "At a charge of 0 the defect can capture an electron from the conduction-band bottom, which frees 1.41 eV. The atoms then rearrange, by 17.7 amu^½ Å in mass-weighted distance, and give 1.08 eV to phonons, so the emission peaks at 0.33 eV. Of that relaxation, 0.06 eV is the correction for the cell's size, mostly for the ions' polarisation beyond it. The motion and its forces are only those within the cell. An atom moves by 1.5 Å or more, so that distance is too long if a like site lies nearer. By the forces that set off that motion, the phonons' mean energy is 11 meV, and so the Huang–Rhys factor is 97. That makes the band 0.26 eV wide at half its height in the cold, and 0.56 eV at 300 K. The two states' parabolas cross 0.03 eV up, which is the classical barrier to capture without light. Any error in HSE06's gap passes into these energies. One pair of parabolas doesn't describe so long a move, so the phonons' energy, the Huang–Rhys factor and the barrier can't be trusted. By these energies so much of what the capture frees goes to phonons that it would hardly give light, so its peak and width are only for information. In our tests in GaN, this method's emission peaks were 0.15 to 0.9 eV too low.", "F₂ is taken as no richer than at 1000 K and 1 bar, and all else is at 0 K. With the Fermi level less than 0.20 eV below the conduction-band bottom its energy is below zero, so it would form until it had pushed the Fermi level back.", "Only the nearest neighbours are listed, so longer bonds may be left out. HSE06 often makes so wide a gap too narrow, by a few tenths of an eV or, in the widest, by over 2 eV, so levels may lie further from one edge or both than is given, and one just inside the true gap may be missed. The edges' error also passes into the formation energies of charged states, and of those with a shallow or localised carrier.", "The remaining notes are on the crystal's structure and ground state.", "The crystal lies 6 meV per atom above another structure of this formula, a measured one (COD 9008211) in space group P2_1/c."]}, "run_times": {"this_property": ["Our DFT code, r²SCAN single point (20 atoms, 24 k-points): 14 s on 4 vCPUs (AMD EPYC).", "Our DFT code, r²SCAN single point (20 atoms, 84 k-points): 11 s on 16 vCPUs (AMD EPYC).", "Our DFT code, r²SCAN single point with band energies, 4 runs (20 atoms): from 8 s (24 k-points, bands at 30 k-points) to 17 s (24 k-points, bands at 85 k-points) on 16 vCPUs (AMD EPYC), summing to 44 s.", "Our DFT code, HSE06 single point with band energies (20 atoms, 24 k-points, bands at 3 k-points): 2.2 min on 32 vCPUs (AMD EPYC).", "Our DFT code, r²SCAN DFPT Γ-point phonons, permittivity and Born charges with their ground state (20 atoms, 36 k-points, further k-points of its own for the field's response): 1.7 min on 16 vCPUs (AMD EPYC).", "pydefect, finite-size charge corrections, 12 runs: 2 s each on 4 vCPUs (Intel Xeon), summing to 24 s.", "Its runs, timed or not, include those on the perfect crystal, and any on an element, but not those behind its hull of competing phases."]}}